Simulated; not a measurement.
{"formula": "Zr2CoRh", "space_group": "P2_1/m", "property": "relaxed structure and formation energy", "method": {"name": "r²SCAN", "program": "dft", "known_error": "On magnetic metals in our tests, it missed measured formation enthalpies by 0.08 eV per atom and volumes by 2% on average. Its competing phases and elements may have used any of our builds. Put on one zero, their energies agreed within 0.13 meV per atom in nine of ten, but about one magnetic run in fifty ended in another state."}, "notes": ["A learned potential took the relaxation's first steps, and DFT finished it. No distortion of lower symmetry was looked for, except any that an order of spins or orbitals brings, so the crystal may be unstable against one.", "The hull is built from a list of measured and predicted phases of these elements, in the same method. Most of those were relaxed by a learned potential and then loosely by DFT, which in a few left the potential's cell as it was.", "In our tests the cohesive energies of 22 transition metals missed by 0.4 eV per atom on average, and a compound carries its elements' errors in proportion.", "The states at the Fermi level are averaged over about 0.1 eV.", "A label such as Zr1 counts that element's sites, in the structure's order.", "The formation energy is relative to ω-Zr (lower in r²SCAN than its usual form), ferromagnetic fcc Co (lower in r²SCAN than its usual form) and fcc Rh.", "Our list of phases has no other structure of this formula, so none was compared.", "r²SCAN puts the magnetic metals Cr, Fe and Co too low in energy beside many of their compounds, so one that has been made can seem unstable, most of all where that element is among its competing phases. In our tests, the formation energies of CoSb, Co₂P, Zr₂Co, HfCo₂, FeGe, FeSi and Cr₃Si lay about 0.1 to 0.2 eV per atom above measured ones, but those of Pt's alloys with Cr or Fe (CrPt₃, FePt, FePt₃ and Fe₃Pt) lay about as far below.", "r²SCAN can give a metal moments that are too large, or that the real one lacks, and can choose the wrong order."], "structure": {"cell": {"a": 5.223, "b": 4.331, "c": 6.076, "beta": 91.88}, "sites": [["Zr", "2e", 0.1397, 0.25, 0.31], ["Zr", "2e", 0.3547, 0.25, 0.8333], ["Co", "2e", 0.8364, 0.25, 0.9552], ["Rh", "2e", 0.671, 0.25, 0.4533]], "relaxed_in": "r²SCAN", "before_relaxation": {"source": "a calculated one from the Open Quantum Materials Database", "space_group": "P2_1/m", "cell": {"a": 5.259, "b": 4.354, "c": 6.102, "beta": 92.2}, "sites": [["Zr", "2e", 0.1368, 0.25, 0.3107], ["Zr", "2e", 0.3553, 0.25, 0.8343], ["Co", "2e", 0.8374, 0.25, 0.955], ["Rh", "2e", 0.668, 0.25, 0.4538]]}}, "values": {"formation_energy_eV_per_atom": -0.526, "energy_above_hull_meV_per_atom": 69, "cohesive_energy_eV_per_atom": 5.91, "band_gap_eV": 0.0, "states_at_fermi_level_per_eV_per_atom": 0.5, "unenhanced_sommerfeld_coefficient_mJ_per_K2_per_mol_of_atoms": 1.19, "density_g_per_cm3": 8.32, "volume_Å3_per_atom": 17.17, "magnetic_order": "antiferromagnetic", "kind_of_order_is_decided_in_this_method": true, "net_moment_μB_per_formula_unit": 0.0, "dimensions_of_bonding": 3, "is_polar": false, "nearest_neighbours_Å": {"Zr–Co": 2.6, "Zr–Rh": 2.63}, "neighbours": {"Zr1": "4 Rh (1 at 2.63, 2 at 2.76 and 1 at 2.88 Å), 3 Co (1 at 2.63 and 2 at 2.70 Å) and 8 Zr at 3.14 to 3.55 Å", "Zr2": "4 Co (1 at 2.60, 2 at 2.72 and 1 at 2.83 Å), 3 Rh (2 at 2.78 and 1 at 2.88 Å) and 8 Zr at 3.14 to 3.55 Å", "Co": "7 Zr at 2.60 to 2.83 Å, 2 Co at 2.80 Å and 2 Rh at 3.14 and 3.17 Å", "Rh": "7 Zr at 2.63 to 2.88 Å, 2 Rh at 2.88 Å and 2 Co at 3.14 and 3.17 Å"}, "lowest_mixture_of_other_formulas": [{"formula": "ZrCo", "space_group": "Pm-3m", "share_of_atoms": 0.5, "formation_energy_eV_per_atom": -0.318, "structure_is_from": "the Materials Project"}, {"formula": "ZrRh", "space_group": "Pnma", "share_of_atoms": 0.5, "formation_energy_eV_per_atom": -0.871, "structure_is_from": "the Materials Project"}], "energy_above_that_mixture_meV_per_atom": 69}, "run_times": {"relaxation_and_ground_state": ["The learned potential PET-OMat, first guess at the structure, which DFT may not use (8 atoms): 10 s on 4 vCPUs (AMD EPYC).", "r²SCAN single point, 2 runs (8 atoms): 16 s (72 k-points, spin-polarised) and 17 s (320 k-points, light settings) on 4 vCPUs (AMD EPYC).", "r²SCAN single point, 18 runs (spin-polarised): from 12 s (8 atoms, 320 k-points, light settings) to 42 s (16 atoms, 168 k-points, light settings) on 16 vCPUs (AMD EPYC), summing to 7.7 min.", "r²SCAN relaxation, 2 runs (spin-polarised): 27 s (8 atoms, 280 k-points, 6 steps) and 38 s (16 atoms, 140 k-points, 5 steps) on 16 vCPUs (AMD EPYC).", "r²SCAN single point with band energies (16 atoms, 336 k-points, bands at 226 k-points, spin-polarised): 66 s on 16 vCPUs (AMD EPYC).", "Together these used 2.7 vCPU-hours."]}}